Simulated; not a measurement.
{"formula": "SrSiN2", "space_group": "Pna2_1", "property": "relaxed structure and formation energy", "method": {"name": "r²SCAN", "program": "dft", "known_error": "On compounds other than oxides and halides in our tests, it missed measured formation enthalpies by 0.06 eV per atom and volumes by 1.6% on average. Its competing phases and elements may have used any of our builds. Put on one zero, their energies agreed within 0.13 meV per atom in nine of ten, but about one magnetic run in fifty ended in another state."}, "notes": ["A learned potential took the relaxation's first steps, and DFT finished it. No distortion of lower symmetry was looked for, except any that an order of spins or orbitals brings, so the crystal may be unstable against one.", "The hull is built from a list of measured and predicted phases of these elements, in the same method. Most of those were relaxed by a learned potential and then loosely by DFT, which in a few left the potential's cell as it was.", "A label such as N1 counts that element's sites, in the structure's order.", "The formation energy is relative to fcc Sr (ferromagnetic in r²SCAN, unlike the real metal; the moments lower that metal by about 8 meV per Sr atom), diamond Si and N₂ molecules.", "The gap in r²SCAN is typically 20 to 30% too narrow, by our tests."], "caution": "Some of these results are doubtful; see the notes after them.", "structure": {"cell": {"a": 5.407, "b": 7.449, "c": 5.39}, "sites": [["Sr", "4a", 0.0815, 0.1176, 0], ["Si", "4a", 0.0522, 0.6266, 0.0177], ["N", "4a", 0.0031, 0.444, 0.8214], ["N", "4a", 0.1385, 0.1875, 0.4717]], "relaxed_in": "r²SCAN", "before_relaxation": {"source": "a guess, made by putting other elements into another crystal's structure, and relaxing or resizing it with learned potentials", "space_group": "Pna2_1", "cell": {"a": 5.456, "b": 7.353, "c": 5.421}, "sites": [["Sr", "4a", 0.0924, 0.1192, 0], ["Si", "4a", 0.0568, 0.6273, 0.0163], ["N", "4a", 0.0034, 0.447, 0.8157], ["N", "4a", 0.1338, 0.1841, 0.4744]]}}, "values": {"formation_energy_eV_per_atom": -1.324, "energy_above_hull_meV_per_atom": 68, "cohesive_energy_eV_per_atom": 5.33, "band_gap_eV": 3.56, "gap_is_direct": true, "least_direct_gap_eV": 3.56, "density_g_per_cm3": 4.4, "volume_Å3_per_atom": 13.57, "magnetic_order": "none", "dimensions_of_bonding": 3, "is_polar": true, "nearest_neighbours_Å": {"Si–N": 1.74, "Sr–N": 2.52}, "neighbours": {"Sr": "7 N at 2.52 to 3.30 Å and 6 Si at 3.13 to 3.46 Å [1 more N at 3.55 Å]", "Si": "4 N (2 at 1.74 and 2 at 1.75 Å) [SiN₄ tetrahedron, angles 105 to 116°]", "N1": "2 Si at 1.74 and 1.75 Å (146° apart) and 4 Sr (2 at 2.52 to 2.65 and 2 at 3.12 to 3.30 Å)", "N2": "2 Si at 1.74 and 1.75 Å (139° apart) and 3 Sr (1 at 2.57, 1 at 2.61 and 1 at 2.91 Å)"}, "shortest_distances_of_other_pairs_Å": {"Si–Si": 3.27, "Sr–Sr": 3.33}, "lowest_mixture_of_other_formulas": [{"formula": "Sr2Si5N8", "space_group": "Pmn2_1", "share_of_atoms": 0.536, "formation_energy_eV_per_atom": -1.392, "structure_is_from": "the Materials Project"}, {"formula": "Sr5Si2N6", "space_group": "C2/c", "share_of_atoms": 0.464, "formation_energy_eV_per_atom": -1.197, "structure_is_from": "the Materials Project"}], "energy_above_that_mixture_meV_per_atom": -22}, "measured": ["Measured on SrSiN2 (P21/c): band gap 4.2 eV (powder, diffuse reflectance).", "Measured on SrSiN2 (P21/c): optical gap 4.2 eV (roughly, at an unstated temperature).", "Measured on SrSiN2 (P21/c): volume 13.71 Å³/atom (150 K, diffraction).", "Measured on SrSiN2 (P21/c): volume 13.81 Å³/atom (diffraction)."], "notes_on_the_results": {"notes": ["Through its 7 N, Sr shares faces with 2 Sr, edges with 2 Sr and 5 Si, and corners with 8 Sr and 4 Si. Through its 4 N, Si shares edges with 5 Sr, and corners with 4 Sr and 4 Si (Si–N–Si 139 to 146°).", "The crystal lies 68 meV per atom above another structure of this formula, a measured one (COD 4343851) in space group P2_1/c. That structure has a formation energy of −1.391 eV per atom and 13.8 Å³ per atom, and is listed with 16 atoms in its primitive cell. On its own mesh of k-points, that structure's gap is 3.4 eV in r²SCAN.", "The relaxed crystal is itself among the listed phases, one built by analogy with a form of MgSiN₂.", "No moments survive from a start with parallel spins.", "The band gap is direct, at Γ."]}, "run_times": {"relaxation_and_ground_state": ["The learned potential PET-MAD, first guess at the structure, which DFT may not use (16 atoms): 11 s on 4 vCPUs (AMD EPYC).", "r²SCAN single point, 2 runs (16 atoms): 28 s (54 k-points, spin-polarised) and 34 s (200 k-points) on 4 vCPUs (Intel Xeon).", "r²SCAN relaxation (16 atoms, 54 k-points, 6 steps): 24 s on 4 vCPUs (Intel Xeon).", "r²SCAN single point with band energies (16 atoms, 54 k-points, bands at 72 k-points): 9 s on 16 vCPUs (Intel Xeon).", "r²SCAN single point with band energies (16 atoms, 54 k-points, bands at 4 k-points): 16 s on 4 vCPUs (Intel Xeon).", "Together these used 9.9 vCPU-minutes."]}}